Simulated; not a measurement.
{"material": "EuSi₂ on diamond(001)", "family": "contacts to diamond", "design": {"semiconductor": "diamond", "face": "(001)", "contact": "EuSi2", "termination": null}, "name": "EuSi₂ on diamond(001)", "semiconductor": "diamond", "semiconductor_face": "(001)", "contact": "EuSi2", "contact_structure": "ThSi₂ type", "contact_space_group": "I4_1/amd", "spin": "collinear, started from parallel moments", "terminating_element": null, "segregated_element": null, "method": "Periodic cells of alternating semiconductor and contact, each with two interfaces and its own orientation of the contact, which takes the strain. The learned potential PET-MAD chose each cell's endings and arrangement. Our DFT code then relaxed all but the semiconductor's middle in r²SCAN (PAW, 480 eV). A barrier joins r²SCAN's Fermi level to the bulk's HSE06 band edges through the electrostatic potential in that middle, with spin–orbit coupling in the valence edge. It and the interface energy are means of the cell's two interfaces. The interface energy is against the bulk semiconductor and the strained contact, whose strain energy is r²SCAN's, at the chemical potentials given, which are in the middle of any range that is left free, and against the pure element for any added atoms. What any stress in that crystal adds to their difference is taken out. The comparison with measurements doesn't test that strain energy. The interface energy with no reservoir has each cell at the potentials that favour it least, of those that the two crystals allow. A relaxation has settled once its forces are under 0.12 eV/Å and the next step promises under 0.03 eV, or once they are under 0.35 eV/Å and two steps have gained under 0.03 eV.", "check_against_measurements": {"summary": "This method failed its comparison with measurements on such contacts. Against published hole barriers of 38 contacts on bare or terminated diamond, it was 0.62 eV off (root mean square), and 0.31 eV too high on average. The difference between two contacts or terminations was 0.66 eV off, which ties with the 0.67 eV of predicting none. Compounds and interface energies are unchecked. That comparison came before terminated faces were made to keep their order, and a rerun of most of those cases was no better. The calculated gap is 5.30 eV, against a measured 5.47 (as quoted by Baumann and Nemanich, Journal of Applied Physics 83, 2072, 1998). So these values are this method's, and aren't known to be a real contact's.", "properties": {}}, "notes": ["with one cell, the barrier is that of the arrangement found, and another search could give a different one", "every interface is clean and at 0 K; the search lets the outer 3 to 4 Å of each crystal mix, which for a reactive metal can take up most or all of the contact, as that may be only 11 Å thick", "the search is short and can miss the lowest arrangement, and the barriers have no image lowering or band bending", "the k-mesh is shifted to leave out the zone's centre, so states at a band's very edge aren't sampled; a negative barrier means that the Fermi level lies in the band, and its size is rough", "VASP supplied the band edges' small steps from the k-mesh to the true extrema, and the spin–orbit shift", "the learned potential was given Sr in place of Eu"], "caution": "Some of these results are doubtful; see the notes after them.", "electron_barrier_eV": 4.63, "hole_barrier_eV": 0.67, "hse06_band_gap_eV": 5.3, "interface_energy_J_per_m2": 3.93, "interface_energy_with_no_reservoir_J_per_m2": 4.38, "values_are": "means over the cells", "cells_without_a_result": 0, "barrier_standard_error_eV": 0.31, "barrier_standard_error_is": "from the difference between a cell's two interfaces", "chemical_potentials_against_the_elements_eV": {"C": 0.0, "Eu": -0.88, "Si": -0.44}, "cells": [{"contact_face": "(001)", "contact_strains_percent": [-6.8, -6.8], "area_angstrom2": 31.7, "formula": "C94Eu6Si16", "electron_barrier_eV": 4.63, "hole_barrier_eV": 0.67, "interface_energy_J_per_m2": 3.93, "rough_electron_barriers_at_the_semiconductors_upper_and_lower_faces_from_the_field_in_its_middle_eV": [4.94, 4.31], "k_mesh": [6, 6, 1], "largest_force_eV_per_angstrom": 0.293, "relaxation_settled": true, "thickest_mixed_layer_angstrom": 0.0, "contact_atoms": 22, "contact_atoms_over_3.6_angstrom_from_the_semiconductors": 14, "structure_from_the_learned_potential": {"lattice_angstrom": [[2.518, 5.035, 0.0], [-5.035, 2.518, 0.0], [-2.498, -1.737, 32.1]], "species": ["Eu", "Eu", "Si", "Si", "Si", "Si", "C", "C", "C", "C", "C", "C", "C", "C", "C", "C", "C", "C", "C", "C", "C", "C", "C", "C", "C", "C", "C", "C", "C", "C", "C", "C", "C", "C", "C", "C", "C", "C", "C", "C", "C", "C", "C", "C", "C", "C", "C", "C", "C", "C", "C", "C", "C", "C", "C", "C", "C", "C", "C", "C", "C", "C", "C", "C", "C", "C", "C", "C", "C", "C", "C", "C", "C", "C", "C", "C", "C", "C", "C", "C", "C", "C", "C", "C", "C", "C", "C", "C", "C", "C", "C", "C", "C", "C", "C", "C", "C", "C", "C", "C", "Si", "Si", "Si", "Si", "Eu", "Eu", "Si", "Si", "Si", "Si", "Eu", "Eu", "Si", "Si", "Si", "Si"], "cartesian_positions_angstrom": [[0.01, 5.042, -12.173], [-3.768, 3.787, -11.917], [-1.17, 3.812, -9.431], [-1.34, 1.215, -9.436], [-1.274, 6.582, -9.257], [1.284, 3.482, -9.258], [-1.254, 5.124, -8.025], [-1.253, 2.512, -8.028], [1.265, 4.942, -8.03], [-3.781, 2.934, -7.954], [-3.76, 4.614, -7.952], [0.007, 5.03, -7.162], [-2.503, 2.579, -7.134], [-2.495, 4.985, -7.124], [-0.015, 0.043, -7.128], [-0.008, 2.446, -7.13], [-2.514, 6.29, -6.253], [0.007, 3.758, -6.251], [-2.522, 1.267, -6.254], [-2.462, 3.775, -6.185], [-0.05, 1.247, -6.186], [1.261, 3.777, -5.36], [-1.255, 6.288, -5.358], [-1.235, 3.767, -5.32], [-3.774, 3.776, -5.334], [-1.28, 1.26, -5.325], [-3.778, 2.514, -4.455], [-1.248, 5.035, -4.449], [1.26, 2.519, -4.453], [1.25, 5.032, -4.45], [-1.258, 2.511, -4.436], [0.0, 5.036, -3.561], [-2.518, 2.518, -3.561], [-2.518, 5.036, -3.561], [0.0, 0.0, -3.561], [0.0, 2.518, -3.561], [0.0, 6.294, -2.67], [-2.518, 3.777, -2.67], [-2.518, 6.294, -2.67], [0.0, 1.259, -2.67], [0.0, 3.777, -2.67], [1.259, 3.777, -1.78], [-1.259, 1.259, -1.78], [-1.259, 3.777, -1.78], [-1.259, 6.294, -1.78], [-3.777, 3.777, -1.78], [1.259, 5.036, -0.89], [-1.259, 2.518, -0.89], [-1.259, 5.036, -0.89], [-3.777, 2.518, -0.89], [1.259, 2.518, -0.89], [-2.518, 5.036, 0.0], [0.0, 0.0, 0.0], [0.0, 2.518, 0.0], [0.0, 5.036, 0.0], [-2.518, 2.518, 0.0], [-2.518, 6.294, 0.89], [0.0, 1.259, 0.89], [0.0, 3.777, 0.89], [-2.518, 1.259, 0.89], [-2.518, 3.777, 0.89], [-1.259, 3.777, 1.78], [-1.259, 6.294, 1.78], [-3.777, 3.777, 1.78], [1.259, 3.777, 1.78], [-1.259, 1.259, 1.78], [-1.259, 5.036, 2.67], [-3.777, 2.518, 2.67], [1.259, 2.518, 2.67], [1.259, 5.036, 2.67], [-1.259, 2.518, 2.67], [0.0, 2.518, 3.561], [0.0, 5.036, 3.561], [-2.518, 2.518, 3.561], [-2.518, 5.036, 3.561], [0.0, 0.0, 3.561], [-2.522, 6.292, 4.442], [-2.516, 3.776, 4.442], [0.001, 3.778, 4.453], [0.002, 1.265, 4.448], [-0.005, 6.289, 4.456], [-3.773, 3.785, 5.316], [-1.273, 6.27, 5.324], [-1.258, 3.753, 5.345], [1.266, 3.799, 5.34], [-1.261, 1.264, 5.353], [-3.784, 2.5, 6.16], [1.27, 2.566, 6.21], [-1.273, 4.983, 6.233], [1.272, 5.052, 6.267], [-1.261, 2.512, 6.26], [-4.966, 2.584, 7.102], [-2.596, 2.492, 7.104], [-2.557, 4.956, 7.133], [-0.019, 5.02, 7.16], [0.059, 2.565, 7.154], [-2.916, 3.722, 7.964], [0.34, 1.293, 7.94], [-0.146, 6.287, 7.979], [-0.027, 3.795, 8.074], [-2.102, 6.277, 8.364], [-1.18, 1.302, 9.203], [-1.546, 3.685, 9.368], [1.07, 4.028, 9.771], [-1.242, 5.76, 11.82], [0.021, 2.084, 12.064], [1.318, 4.569, 13.472], [-2.51, 3.292, 13.451], [-0.602, 3.957, 14.704], [-4.375, 2.68, 14.743], [-1.856, 1.427, 15.984], [-3.118, 5.195, 15.98], [-0.594, 3.94, 17.245], [-4.387, 2.676, 17.255], [-1.225, 5.822, 18.489], [0.032, 2.052, 18.494]]}, "structure_relaxed_in_r2scan": {"lattice_angstrom": [[2.518, 5.035, 0.0], [-5.035, 2.518, 0.0], [-2.733, -1.526, 31.177]], "species": ["Eu", "Eu", "Si", "Si", "Si", "Si", "C", "C", "C", "C", "C", "C", "C", "C", "C", "C", "C", "C", "C", "C", "C", "C", "C", "C", "C", "C", "C", "C", "C", "C", "C", "C", "C", "C", "C", "C", "C", "C", "C", "C", "C", "C", "C", "C", "C", "C", "C", "C", "C", "C", "C", "C", "C", "C", "C", "C", "C", "C", "C", "C", "C", "C", "C", "C", "C", "C", "C", "C", "C", "C", "C", "C", "C", "C", "C", "C", "C", "C", "C", "C", "C", "C", "C", "C", "C", "C", "C", "C", "C", "C", "C", "C", "C", "C", "C", "C", "C", "C", "C", "C", "Si", "Si", "Si", "Si", "Eu", "Eu", "Si", "Si", "Si", "Si", "Eu", "Eu", "Si", "Si", "Si", "Si"], "cartesian_positions_angstrom": [[-0.021, 5.049, -11.979], [-3.798, 3.791, -11.749], [-1.17, 3.831, -9.436], [-1.356, 1.212, -9.436], [-1.322, 6.558, -9.271], [1.315, 3.522, -9.271], [-1.259, 5.116, -8.005], [-1.262, 2.521, -8.028], [1.255, 4.963, -8.005], [-3.784, 2.936, -7.954], [-3.776, 4.627, -7.953], [-0.002, 5.041, -7.153], [-2.513, 2.578, -7.14], [-2.508, 4.996, -7.127], [-0.015, 0.05, -7.126], [-0.013, 2.464, -7.139], [-2.52, 6.299, -6.257], [0.007, 3.768, -6.25], [-2.527, 1.276, -6.247], [-2.478, 3.784, -6.196], [-0.043, 1.261, -6.193], [1.26, 3.781, -5.358], [-1.265, 6.29, -5.358], [-1.244, 3.769, -5.332], [-3.777, 3.776, -5.328], [-1.276, 1.269, -5.328], [-3.778, 2.514, -4.452], [-1.25, 5.034, -4.452], [1.26, 2.522, -4.453], [1.251, 5.037, -4.452], [-1.259, 2.52, -4.438], [0.0, 5.036, -3.561], [-2.518, 2.518, -3.561], [-2.518, 5.036, -3.561], [0.0, 0.0, -3.561], [0.0, 2.518, -3.561], [0.0, 6.294, -2.67], [-2.518, 3.777, -2.67], [-2.518, 6.294, -2.67], [0.0, 1.259, -2.67], [0.0, 3.777, -2.67], [1.259, 3.777, -1.78], [-1.259, 1.259, -1.78], [-1.259, 3.777, -1.78], [-1.259, 6.294, -1.78], [-3.777, 3.777, -1.78], [1.259, 5.036, -0.89], [-1.259, 2.518, -0.89], [-1.259, 5.036, -0.89], [-3.777, 2.518, -0.89], [1.259, 2.518, -0.89], [-2.518, 5.036, 0.0], [0.0, 0.0, 0.0], [0.0, 2.518, 0.0], [0.0, 5.036, 0.0], [-2.518, 2.518, 0.0], [-2.518, 6.294, 0.89], [0.0, 1.259, 0.89], [0.0, 3.777, 0.89], [-2.518, 1.259, 0.89], [-2.518, 3.777, 0.89], [-1.259, 3.777, 1.78], [-1.259, 6.294, 1.78], [-3.777, 3.777, 1.78], [1.259, 3.777, 1.78], [-1.259, 1.259, 1.78], [-1.259, 5.036, 2.67], [-3.777, 2.518, 2.67], [1.259, 2.518, 2.67], [1.259, 5.036, 2.67], [-1.259, 2.518, 2.67], [0.0, 2.518, 3.561], [0.0, 5.036, 3.561], [-2.518, 2.518, 3.561], [-2.518, 5.036, 3.561], [0.0, 0.0, 3.561], [-2.516, 6.293, 4.444], [-2.518, 3.778, 4.446], [0.0, 3.778, 4.455], [-0.004, 1.264, 4.452], [-0.002, 6.287, 4.457], [-3.778, 3.793, 5.321], [-1.272, 6.277, 5.334], [-1.258, 3.76, 5.348], [1.272, 3.8, 5.341], [-1.262, 1.259, 5.367], [-3.786, 2.508, 6.168], [1.269, 2.571, 6.216], [-1.278, 4.985, 6.238], [1.272, 5.048, 6.274], [-1.26, 2.517, 6.265], [-4.976, 2.604, 7.114], [-2.592, 2.492, 7.104], [-2.557, 4.943, 7.138], [-0.022, 5.026, 7.156], [0.054, 2.571, 7.151], [-2.911, 3.706, 7.963], [0.336, 1.314, 7.948], [-0.131, 6.293, 7.986], [-0.025, 3.803, 8.061], [-2.09, 6.274, 8.34], [-1.165, 1.298, 9.214], [-1.543, 3.693, 9.363], [1.036, 4.016, 9.74], [-1.502, 5.978, 11.601], [-0.256, 2.324, 11.93], [1.034, 4.788, 13.16], [-2.778, 3.514, 13.126], [-0.88, 4.174, 14.345], [-4.637, 2.867, 14.358], [-2.125, 1.642, 15.54], [-3.389, 5.407, 15.536], [-0.849, 4.159, 16.735], [-4.666, 2.888, 16.748], [-1.494, 6.038, 17.945], [-0.235, 2.27, 17.956]]}}], "notes_on_the_results": {"notes": ["at hole barriers under 0.59 eV the Fermi level is inside r²SCAN's own valence band, whose holes may hold the barrier up", "the search could add or remove atoms at the chemical potentials given, as if from a reservoir, and the interface energy includes what that gained; had the two crystals been their only source, with pure elements left over, the same cells would give 4.38 J/m², or less if those elements reacted in turn", "the learned potential has this contact's own cell up to 5% from r²SCAN's, so its choice of cells is less sure", "the learned potential has no spin; in r²SCAN the moments were started parallel, and some may have turned over; no other start was tried, though another order may lie lower, and the real crystal may be antiferromagnetic or nonmagnetic"]}, "run_times": ["structure search with the learned potential PET-MAD (116 atoms): 1,010 s on 16 vCPUs (AMD EPYC).", "r²SCAN relaxation in our DFT code (116 atoms): 624 s on 16 vCPUs (Intel Xeon).", "r²SCAN single point in our DFT code (116 atoms): 2,150 s on 16 vCPUs (Intel Xeon).", "r²SCAN relaxation of the bulk contact, strained and unstrained, in our DFT code (6 atoms): 117 s on 4 vCPUs (AMD EPYC)."]}